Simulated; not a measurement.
{"formula": "Rb2Pa2S5", "space_group": "Cmce", "property": "magnetic ground state among collinear orders", "method": {"name": "r²SCAN+rVV10", "program": "dft", "known_error": "On compounds of Ce, Yb and the actinides in our tests, it told rightly whether a magnet has a net moment or is an antiferromagnet in 29 of 41, and gave moments to 30 of 43 that have no magnetic order. Its competing phases and elements may have used any of our builds. Put on one zero, their energies agreed within 0.13 meV per atom in nine of ten, but about one magnetic run in fifty ended in another state."}, "notes": ["The moments are spins alone, and a site's is that within a sphere whose radius is about 0.4 of its atom's shortest bond.", "A label such as S1 counts that element's sites, in the structure's order.", "The values with spin–orbit coupling rest on a further run, with no atom moved and the spins started along c. All the others leave it out.", "Few compounds of Pa have been made, so a missing competing phase is likelier than usual.", "A partly filled 5f shell has several states in r²SCAN, and a calculation can end in one that is up to 0.1 eV per atom above the lowest, with another gap and another ranking of the magnetic orders.", "The moments on protactinium are the spins alone, without the orbital moment, which opposes the spin and is usually as large or larger. The real moments on protactinium, and their order, may be quite different, or they may vanish.", "r²SCAN puts the filled 5f levels of protactinium too high and the empty ones too low, so the real gap may be much wider than r²SCAN's.", "The ground state's two gaps alone don't show whether spin–orbit coupling has inverted the bands."], "caution": "Some of these results are doubtful; see the notes after them.", "values": {"magnetic_order": "ferromagnetic", "kind_of_order_is_decided_in_this_method": false, "net_moment_μB_per_formula_unit": 2.0, "magnetisation_T": 0.1, "site_moments_μB": {"Pa": 0.8, "S1": -0.03}, "with_spin_orbit": {"sizes_of_spin_moments_μB": {"Pa": 0.71}, "net_spin_moment_μB_per_formula_unit": 1.85}, "without_it_on_the_same_k_points": {"sizes_of_spin_moments_μB": {"Pa": 0.8}, "net_spin_moment_μB_per_formula_unit": 2.0}}, "structure": {"cell": {"a": 15.939, "b": 7.631, "c": 7.634}, "sites": [["Rb", "8d", 0.2085, 0, 0], ["Pa", "8f", 0, 0.1599, 0.3401], ["S", "4a", 0, 0, 0], ["S", "16g", 0.1087, 0.146, 0.6458]], "relaxed_in": "r²SCAN+rVV10", "starting_structure": "a calculated one from the Alexandria database"}, "ground_state": {"method": "r²SCAN+rVV10", "program": "dft", "energy_above_hull_meV_per_atom": 0}, "notes_on_the_results": {"notes": ["By their coarse meshes of k-points, the list's energies can be several meV off.", "The magnetic order is undecided, since the lowest states are too close to rank with confidence. One of them has opposed spins and no net moment, and the values are for another. The pairs that S bridges at over 140° are Pa–S–Pa at 5.74 Å (180°).", "This is the lowest state found from 13 collinear starts. The list's distances and energies, per Pa, are from rougher runs with fewer k-points, on the structure relaxed from parallel spins. With the full k-points, and relaxed only where that promised a gain, the best other state lies within 0.1 meV per Pa of it. The list leaves out further states, from +42 up."]}}